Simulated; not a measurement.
{"material": "IrSn₂ on InP(001)", "family": "metallic compounds on III–V and II–VI semiconductors", "design": {"semiconductor": "InP", "face": "(001)", "contact": "IrSn2"}, "name": "IrSn₂ on InP(001)", "semiconductor": "InP", "semiconductor_face": "(001)", "contact": "IrSn2", "contact_structure": "relaxed from COD 9009019", "contact_space_group": "Fm-3m", "spin": "none, so any magnetic order is left out", "terminating_element": null, "segregated_element": null, "method": "Periodic cells of alternating semiconductor and contact, each with two interfaces and its own orientation of the contact, which takes the strain. The learned potential PET-MAD chose each cell's endings and arrangement. Our DFT code then relaxed all but the semiconductor's middle in r²SCAN (with that build's own PAW datasets, at 570 eV). That build's own runs of the bulk crystals set its energies and levels against tables of the crystals' lattices, energies of formation and HSE06 band edges. Those tables and the comparison with measurements were made beforehand, with older builds of our DFT code. The potential searched the cell twice, on slabs with 6 and with 12 Å of the contact, and the first structure was kept unless the second was over 0.02 J/m² lower by that potential. A barrier joins r²SCAN's Fermi level to the bulk's HSE06 band edges through the electrostatic potential in that middle, with spin–orbit coupling in the valence edge. It and the interface energy are means of the cell's two interfaces. The interface energy is against the bulk semiconductor and the strained contact, whose strain energy is the learned potential's, at the chemical potentials given, which are in the middle of any range that is left free, and against the pure element for any added atoms. That with no reservoir has each cell at the potentials that favour it least, of those that the two crystals allow. A relaxation has settled once its forces are under 0.12 eV/Å and the next step promises under 0.03 eV, or once they are under 0.35 eV/Å and two steps have gained under 0.03 eV.", "check_against_measurements": {"summary": "This method failed its comparison with measurements on such contacts. Against 47 published barriers of cleanly laid contacts on III–V crystals, nearly all pure metals and two on an antimony-covered face, it was 0.30 eV off (root mean square), and 0.19 eV too low on average. The difference between two contacts on one crystal was 0.22 eV off, which is worse than the 0.17 eV of predicting none, though the difference between two semiconductors under one metal did beat that. These compounds, the ordered alloys and interface energies are unchecked. So these values are this method's, and aren't known to be a real contact's.", "properties": {}}, "notes": ["with one cell, the barrier is that of the arrangement found, and another search could give a different one", "every interface is clean and at 0 K; the search lets the outer 3 to 4 Å of each crystal mix, which for a reactive metal can take up most or all of the contact, as that may be only 11 Å thick", "the search is short and can miss the lowest arrangement, and the barriers have no image lowering or band bending", "the k-mesh is shifted to leave out the zone's centre, so states at a band's very edge aren't sampled; a negative barrier means that the Fermi level lies in the band, and its size is rough", "VASP supplied the band edges' small steps from the k-mesh to the true extrema, and the spin–orbit shift"], "electron_barrier_eV": 0.44, "hole_barrier_eV": 0.9, "hse06_band_gap_eV": 1.34, "interface_energy_J_per_m2": 0.9, "interface_energy_with_no_reservoir_J_per_m2": 1.22, "values_are": "means over the cells", "cells_without_a_result": 0, "barrier_standard_error_eV": 0.14, "barrier_standard_error_is": "from the 0.14 eV by which such a contact's cells usually scatter", "chemical_potentials_against_the_elements_eV": {"In": -0.38, "P": -0.38, "Ir": -0.57, "Sn": -0.29}, "cells": [{"contact_face": "(100)", "contact_strains_percent": [3.7, 3.7], "area_angstrom2": 87.1, "formula": "In45Ir16P42Sn40", "electron_barrier_eV": 0.44, "hole_barrier_eV": 0.9, "interface_energy_J_per_m2": 0.9, "k_mesh": [4, 4, 1], "largest_force_eV_per_angstrom": 0.067, "relaxation_settled": true, "thickest_mixed_layer_angstrom": 0.0, "contact_atoms": 56, "contact_atoms_over_3.6_angstrom_from_the_semiconductors": 40, "structure_from_the_learned_potential": {"lattice_angstrom": [[4.174, 8.349, 0.0], [-8.349, 4.174, 0.0], [2.091, -4.139, 41.294]], "species": ["Sn", "Sn", "Sn", "Sn", "Sn", "Sn", "Sn", "Sn", "Ir", "Ir", "Ir", "Ir", "Sn", "Sn", "Sn", "Sn", "Sn", "Sn", "Sn", "Sn", "P", "P", "In", "In", "In", "In", "In", "P", "P", "P", "P", "P", "In", "In", "In", "In", "In", "P", "P", "P", "P", "P", "In", "In", "In", "In", "In", "P", "P", "P", "P", "P", "In", "In", "In", "In", "In", "P", "P", "P", "P", "P", "In", "In", "In", "In", "In", "P", "P", "P", "P", "P", "In", "In", "In", "In", "In", "P", "P", "P", "P", "P", "In", "In", "In", "In", "In", "P", "P", "P", "P", "P", "In", "In", "In", "In", "In", "P", "P", "P", "P", "P", "In", "In", "In", "In", "In", "Sn", "Sn", "Sn", "Sn", "Sn", "Sn", "Sn", "Sn", "Ir", "Ir", "Ir", "Ir", "Sn", "Sn", "Sn", "Sn", "Sn", "Sn", "Sn", "Sn", "Ir", "Ir", "Ir", "Ir", "Sn", "Sn", "Sn", "Sn", "Sn", "Sn", "Sn", "Sn", "Ir", "Ir", "Ir", "Ir"], "cartesian_positions_angstrom": [[-3.155, 4.122, -16.393], [-1.016, 8.376, -16.393], [0.055, 5.207, -16.373], [-4.231, 7.29, -16.375], [-7.305, 6.232, -16.231], [3.136, 6.27, -16.233], [2.11, 9.374, -16.225], [-2.109, 11.471, -16.228], [-2.089, 6.249, -14.971], [-6.262, 8.339, -14.649], [0.002, 10.425, -14.656], [4.177, 8.337, -14.542], [-0.221, 4.9, -13.384], [-3.962, 7.598, -13.388], [-1.081, 8.307, -13.388], [-3.108, 4.198, -13.383], [0.957, 2.129, -13.085], [-2.022, 1.214, -13.072], [-5.147, 10.38, -13.086], [-2.16, 11.28, -13.073], [-0.091, 6.688, -11.599], [-4.086, 5.821, -11.593], [-6.371, 6.172, -10.391], [2.19, 6.342, -10.391], [-1.437, 10.531, -10.348], [-2.734, 1.987, -10.346], [-2.087, 6.257, -10.092], [-6.262, 8.344, -8.992], [-2.114, 8.467, -8.863], [-2.057, 4.051, -8.858], [-6.288, 4.167, -8.834], [2.116, 8.348, -8.834], [-0.014, 8.321, -7.371], [-4.161, 4.201, -7.37], [-4.21, 8.383, -7.415], [-0.001, -0.002, -7.348], [0.037, 4.139, -7.412], [-4.174, 2.086, -5.915], [-4.173, 6.298, -5.919], [-4.187, 10.431, -5.895], [0.014, 2.087, -5.895], [0.0, 6.224, -5.918], [2.087, 6.262, -4.428], [-2.087, 2.087, -4.428], [-2.087, 6.262, -4.428], [-2.087, 10.436, -4.428], [-6.262, 6.262, -4.428], [2.087, 8.349, -2.952], [-2.087, 4.174, -2.952], [-2.087, 8.349, -2.952], [-6.262, 4.174, -2.952], [2.087, 4.174, -2.952], [-4.174, 8.349, -1.476], [0.0, 0.0, -1.476], [0.0, 4.174, -1.476], [0.0, 8.349, -1.476], [-4.174, 4.174, -1.476], [-4.174, 10.436, 0.0], [-0.0, 2.087, 0.0], [-0.0, 6.262, 0.0], [-4.174, 2.087, 0.0], [-4.174, 6.262, 0.0], [-2.087, 6.262, 1.476], [-2.087, 10.436, 1.476], [-6.262, 6.262, 1.476], [2.087, 6.262, 1.476], [-2.087, 2.087, 1.476], [-2.087, 8.349, 2.952], [-6.262, 4.174, 2.952], [2.087, 4.174, 2.952], [2.087, 8.349, 2.952], [-2.087, 4.174, 2.952], [0.0, 4.174, 4.428], [0.0, 8.349, 4.428], [-4.174, 4.174, 4.428], [-4.174, 8.349, 4.428], [0.0, 0.0, 4.428], [-0.024, 6.264, 5.903], [-4.165, 2.085, 5.908], [-4.184, 6.263, 5.908], [-4.15, 10.433, 5.904], [0.0, 2.086, 5.913], [-6.265, 6.249, 7.393], [2.087, 6.264, 7.329], [-2.085, 2.102, 7.393], [-2.11, 6.287, 7.392], [-2.065, 10.415, 7.393], [2.057, 4.198, 8.823], [2.116, 8.327, 8.826], [-2.121, 4.2, 8.873], [-6.23, 4.15, 8.875], [-2.087, 8.35, 8.911], [-0.022, 4.24, 10.308], [-4.154, 12.459, 10.311], [-4.24, 8.415, 10.325], [0.063, 8.29, 10.327], [-4.175, 4.178, 10.41], [-0.0, 2.089, 11.697], [-4.263, 6.335, 11.822], [0.088, 10.37, 11.825], [0.02, 6.232, 11.907], [-4.203, 10.468, 11.91], [-2.039, 9.77, 13.179], [-2.141, 6.939, 13.178], [-6.395, 6.482, 13.275], [-1.957, 1.883, 13.275], [2.08, 6.263, 13.558], [3.041, 8.444, 15.655], [1.132, 4.094, 15.656], [0.025, 7.319, 15.743], [-4.193, 9.404, 15.748], [-1.061, 10.549, 15.767], [-3.114, 6.167, 15.766], [-6.099, 5.141, 15.767], [-2.249, 3.232, 15.765], [-0.939, 5.157, 17.246], [-3.228, 11.568, 17.252], [-5.137, 7.294, 17.285], [0.969, 9.428, 17.286], [1.11, 4.169, 18.798], [3.072, 8.389, 18.799], [0.002, 7.293, 18.815], [-4.173, 9.431, 18.818], [-3.066, 6.253, 18.822], [-1.099, 10.478, 18.823], [-6.273, 5.249, 18.829], [-2.074, 3.129, 18.828], [-2.081, 8.367, 20.337], [2.093, 6.28, 20.356], [-4.168, 4.193, 20.333], [0.006, 2.107, 20.364], [-1.042, 10.452, 21.913], [3.135, 8.362, 21.88], [-3.125, 6.287, 21.913], [1.047, 4.201, 21.88], [-4.156, 9.42, 21.915], [-0.005, 7.323, 21.913], [-6.244, 5.239, 21.896], [-2.092, 3.155, 21.895], [-1.058, 5.267, 23.473], [-5.169, 7.352, 23.462], [1.005, 9.391, 23.462], [-3.102, 11.475, 23.472]]}, "structure_relaxed_in_r2scan": {"lattice_angstrom": [[4.174, 8.349, 0.0], [-8.349, 4.174, 0.0], [2.09, -4.146, 41.315]], "species": ["Sn", "Sn", "Sn", "Sn", "Sn", "Sn", "Sn", "Sn", "Ir", "Ir", "Ir", "Ir", "Sn", "Sn", "Sn", "Sn", "Sn", "Sn", "Sn", "Sn", "P", "P", "In", "In", "In", "In", "In", "P", "P", "P", "P", "P", "In", "In", "In", "In", "In", "P", "P", "P", "P", "P", "In", "In", "In", "In", "In", "P", "P", "P", "P", "P", "In", "In", "In", "In", "In", "P", "P", "P", "P", "P", "In", "In", "In", "In", "In", "P", "P", "P", "P", "P", "In", "In", "In", "In", "In", "P", "P", "P", "P", "P", "In", "In", "In", "In", "In", "P", "P", "P", "P", "P", "In", "In", "In", "In", "In", "P", "P", "P", "P", "P", "In", "In", "In", "In", "In", "Sn", "Sn", "Sn", "Sn", "Sn", "Sn", "Sn", "Sn", "Ir", "Ir", "Ir", "Ir", "Sn", "Sn", "Sn", "Sn", "Sn", "Sn", "Sn", "Sn", "Ir", "Ir", "Ir", "Ir", "Sn", "Sn", "Sn", "Sn", "Sn", "Sn", "Sn", "Sn", "Ir", "Ir", "Ir", "Ir"], "cartesian_positions_angstrom": [[-3.178, 4.117, -16.395], [-0.995, 8.39, -16.395], [0.072, 5.222, -16.375], [-4.248, 7.286, -16.376], [-7.319, 6.218, -16.246], [3.145, 6.289, -16.246], [2.11, 9.364, -16.253], [-2.11, 11.493, -16.253], [-2.088, 6.255, -14.95], [-6.263, 8.342, -14.69], [0.0, 10.43, -14.66], [4.173, 8.34, -14.536], [-0.241, 4.869, -13.38], [-3.935, 7.641, -13.38], [-1.022, 8.264, -13.378], [-3.157, 4.249, -13.378], [0.969, 2.138, -13.094], [-2.013, 1.267, -13.124], [-5.147, 10.37, -13.095], [-2.162, 11.245, -13.124], [-0.078, 6.639, -11.575], [-4.098, 5.874, -11.572], [-6.386, 6.18, -10.379], [2.21, 6.337, -10.38], [-1.451, 10.512, -10.349], [-2.722, 2.007, -10.349], [-2.087, 6.259, -10.074], [-6.262, 8.346, -8.971], [-2.11, 8.466, -8.85], [-2.064, 4.053, -8.848], [-6.292, 4.155, -8.833], [2.117, 8.364, -8.835], [-0.004, 8.319, -7.373], [-4.17, 4.202, -7.372], [-4.211, 8.381, -7.407], [-0.0, -0.002, -7.347], [0.038, 4.14, -7.406], [-4.174, 2.086, -5.91], [-4.173, 6.294, -5.912], [-4.188, 10.434, -5.891], [0.013, 2.087, -5.89], [-0.002, 6.228, -5.912], [2.087, 6.262, -4.428], [-2.087, 2.087, -4.428], [-2.087, 6.262, -4.428], [-2.087, 10.436, -4.428], [-6.262, 6.262, -4.428], [2.087, 8.349, -2.952], [-2.087, 4.174, -2.952], [-2.087, 8.349, -2.952], [-6.262, 4.174, -2.952], [2.087, 4.174, -2.952], [-4.174, 8.349, -1.476], [0.0, 0.0, -1.476], [0.0, 4.174, -1.476], [0.0, 8.349, -1.476], [-4.174, 4.174, -1.476], [-4.174, 10.436, 0.0], [0.0, 2.087, 0.0], [0.0, 6.262, 0.0], [-4.174, 2.087, 0.0], [-4.174, 6.262, 0.0], [-2.087, 6.262, 1.476], [-2.087, 10.436, 1.476], [-6.262, 6.262, 1.476], [2.087, 6.262, 1.476], [-2.087, 2.087, 1.476], [-2.087, 8.349, 2.952], [-6.262, 4.174, 2.952], [2.087, 4.174, 2.952], [2.087, 8.349, 2.952], [-2.087, 4.174, 2.952], [0.0, 4.174, 4.428], [0.0, 8.349, 4.428], [-4.174, 4.174, 4.428], [-4.174, 8.349, 4.428], [0.0, 0.0, 4.428], [-0.025, 6.265, 5.902], [-4.165, 2.085, 5.907], [-4.184, 6.265, 5.907], [-4.15, 10.433, 5.902], [-0.0, 2.088, 5.915], [-6.263, 6.25, 7.399], [2.087, 6.263, 7.33], [-2.086, 2.101, 7.399], [-2.109, 6.291, 7.398], [-2.066, 10.41, 7.398], [2.06, 4.201, 8.824], [2.112, 8.325, 8.825], [-2.122, 4.204, 8.87], [-6.229, 4.148, 8.87], [-2.088, 8.351, 8.92], [-0.022, 4.246, 10.305], [-4.154, 12.456, 10.305], [-4.243, 8.412, 10.341], [0.067, 8.292, 10.342], [-4.176, 4.176, 10.409], [-0.001, 2.09, 11.67], [-4.266, 6.327, 11.83], [0.088, 10.376, 11.833], [0.017, 6.234, 11.916], [-4.195, 10.469, 11.916], [-2.031, 9.768, 13.186], [-2.148, 6.937, 13.181], [-6.407, 6.492, 13.26], [-1.944, 1.869, 13.262], [2.085, 6.266, 13.52], [3.03, 8.401, 15.648], [1.144, 4.142, 15.648], [0.021, 7.304, 15.794], [-4.193, 9.42, 15.796], [-1.013, 10.624, 15.751], [-3.16, 6.098, 15.752], [-6.072, 5.156, 15.782], [-2.276, 3.218, 15.78], [-0.96, 5.154, 17.238], [-3.212, 11.572, 17.239], [-5.156, 7.332, 17.298], [0.984, 9.393, 17.299], [1.1, 4.18, 18.81], [3.08, 8.376, 18.81], [-0.004, 7.286, 18.848], [-4.168, 9.441, 18.849], [-3.076, 6.266, 18.825], [-1.093, 10.464, 18.825], [-6.267, 5.254, 18.837], [-2.08, 3.125, 18.836], [-2.085, 8.366, 20.309], [2.089, 6.279, 20.304], [-4.172, 4.191, 20.289], [0.002, 2.105, 20.296], [-1.048, 10.459, 21.911], [3.134, 8.365, 21.881], [-3.122, 6.276, 21.911], [1.045, 4.196, 21.881], [-4.165, 9.416, 21.925], [-0.002, 7.321, 21.925], [-6.25, 5.239, 21.897], [-2.093, 3.149, 21.897], [-1.043, 5.279, 23.48], [-5.164, 7.359, 23.45], [0.994, 9.379, 23.45], [-3.126, 11.458, 23.48]]}}], "notes_on_the_results": {"notes": ["the search could add or remove atoms at the chemical potentials given, as if from a reservoir, and the interface energy includes what that gained; had the two crystals been their only source, with pure elements left over, the same cells would give 1.22 J/m², or less if those elements reacted in turn"]}, "run_times": ["structure search with the learned potential PET-MAD (141 atoms): 718 s on 16 vCPUs (AMD EPYC).", "structure search with the learned potential PET-MAD (143 atoms): 546 s on 16 vCPUs (Intel Xeon).", "r²SCAN relaxation of a contact's cell in our DFT code (143 atoms): 230 s on 32 vCPUs (Intel Xeon).", "r²SCAN single point of a contact's cell in our DFT code (143 atoms): 731 s on 32 vCPUs (Intel Xeon).", "r²SCAN single point of the bulk semiconductor in our DFT code (2 atoms): 3 s on 16 vCPUs (AMD EPYC).", "r²SCAN single points of the bulk references in our DFT code, 5 runs (1 to 4 atoms): 5 to 32 s each on 8 vCPUs (AMD EPYC, Intel Xeon).", "r²SCAN single points of the bulk references in our DFT code (1 atoms): 5 s on 16 vCPUs (AMD EPYC)."]}